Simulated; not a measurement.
{"material": "amorphous Al₆₁Mg₁₇P₁₄Si₈ oxide", "nominal_atomic_percent": {"Al": 23.51, "Mg": 6.55, "O": 61.46, "P": 5.39, "Si": 3.08}, "how_its_cells_were_made": "The learned potential PET-MAD-S 1.6 cooled 6 melts of about 99 atoms (starting temperature 3200 to 3700 K) at 70 to 82 K/ps, with its pressure corrected to DFT's, to 45% of their starting temperature, and then to 300 K in a few ps. VASP, in r²SCAN+rVV10 without spin, then relaxed each glass's atoms and volume at 0 K. Springs kept the hot anions from pairing. So fast a quench leaves more disorder than a real glass has, and the composition may really crystallise or unmix.", "cell": "Number 6 of 6. One cell's values scatter about the glass's.", "atoms_in_the_cell": {"Al": 23, "Mg": 6, "O": 59, "P": 5, "Si": 3}, "structure": {"method": "A learned potential's quench, last relaxed in r²SCAN+rVV10 by our DFT code.", "cubic_cell_side_angstrom": 10.383, "positions_angstrom": {"Al": [[5.9, 5.81, 7.03], [5.62, 1.27, 1.59], [5.48, 4.02, 2.07], [8.24, 0.21, 8.33], [3.53, 9.42, 2.57], [8.21, 8.21, 10.36], [10.0, 1.8, 9.64], [2.45, 5.05, 2.32], [8.59, 4.38, 6.35], [7.76, 10.1, 5.04], [8.01, 7.81, 7.19], [4.24, 6.95, 0.83], [0.9, 3.46, 7.01], [0.08, 8.83, 8.84], [0.85, 2.4, 1.61], [6.66, 1.85, 6.28], [0.55, 6.52, 6.91], [4.37, 1.63, 4.18], [7.4, 2.84, 3.7], [2.18, 0.0, 10.19], [4.51, 7.99, 8.04], [8.68, 4.24, 1.21], [7.06, 3.04, 8.87]], "Mg": [[10.25, 8.7, 4.53], [1.3, 7.93, 0.85], [6.26, 8.36, 2.97], [3.21, 2.93, 10.36], [5.19, 9.8, 6.15], [7.63, 5.91, 4.52]], "O": [[2.62, 6.42, 1.25], [8.6, 8.74, 5.78], [9.79, 3.0, 0.82], [9.97, 0.15, 8.6], [0.46, 7.7, 2.65], [7.51, 3.18, 7.14], [3.53, 1.05, 9.55], [5.49, 5.01, 5.5], [3.63, 8.58, 6.58], [7.36, 6.75, 10.17], [2.55, 4.13, 6.98], [1.28, 7.57, 5.66], [4.97, 9.89, 8.21], [6.21, 9.43, 4.55], [7.88, 8.93, 8.77], [4.49, 0.54, 2.72], [4.14, 4.87, 3.06], [4.09, 6.1, 7.48], [10.26, 4.9, 6.59], [9.47, 5.7, 1.82], [9.47, 0.31, 1.09], [5.02, 2.77, 0.91], [6.09, 6.52, 3.58], [9.93, 8.11, 10.37], [1.26, 1.46, 0.14], [7.32, 1.1, 2.17], [8.79, 9.9, 3.46], [7.6, 9.04, 1.49], [5.4, 5.45, 0.84], [7.32, 3.95, 2.29], [2.35, 9.6, 1.34], [1.04, 5.34, 3.34], [4.49, 7.55, 9.66], [0.21, 2.91, 8.44], [0.73, 0.07, 4.91], [5.04, 1.39, 5.77], [3.55, 6.66, 4.73], [9.38, 6.61, 4.19], [5.58, 2.75, 3.46], [6.06, 4.85, 8.55], [3.3, 4.53, 9.33], [8.15, 1.7, 9.31], [4.64, 8.18, 2.01], [5.71, 0.28, 0.09], [7.76, 5.96, 6.61], [7.65, 1.53, 4.82], [2.94, 9.1, 4.15], [1.75, 6.17, 8.17], [9.81, 7.57, 7.72], [7.26, 0.31, 6.88], [5.62, 1.94, 8.55], [0.44, 1.89, 3.21], [2.64, 1.72, 4.35], [8.19, 4.06, 4.69], [1.76, 9.02, 9.24], [7.6, 4.21, 10.17], [6.1, 7.61, 7.22], [2.22, 3.5, 1.59], [0.63, 2.45, 5.62]], "P": [[2.94, 5.2, 8.03], [1.12, 1.47, 4.55], [10.28, 6.32, 2.99], [8.39, 10.32, 2.03], [5.0, 0.67, 9.18]], "Si": [[2.82, 8.0, 5.3], [6.5, 5.46, 10.0], [4.8, 5.8, 4.27]]}}, "density": {"method": "The volume that VASP's r²SCAN+rVV10 gave after the learned potential's quench.", "known_error": "It was 4% from the measured density (root mean square) in 45 oxide glasses and dense films.", "g_per_cm3": 2.89}, "thermal_conductivity": {"method": "Calculated by the harmonic theory of Allen and Feldman, in r²SCAN+rVV10 without spin, by our plane-wave PAW DFT code. That relaxed the cell's atoms again at its volume, to 0.003 eV/Å, and found its force constants by perturbation theory, at 500 eV and Γ. They were interpolated to 4×4×4 wavevectors, with the long-ranged forces of the Born charges. A mode's diffusivity sums its couplings to the others by the heat flux, and we gave that sum's delta function a Gaussian's standard deviation of 1.6 meV, which is four spacings of the lower half of the modes. The modes have Bose–Einstein statistics, and the structure is frozen at every temperature. Anharmonicity, the long free paths of sound waves, any electrons' heat and a film's interfaces are left out.", "known_error": "It usually reads low, and it failed its check on films. For about 55 bulk oxide glasses at room temperature, it gave a median 0.8 of the measured value, and 0.65 to 1.1 for eight in ten. About a quarter of those were measured as diffusivities, which we multiplied by our own heat capacities. For 19 oxide and nitride films the median was 0.8 too, but that range was 0.5 to 1.6, and it predicted the changes between one laboratory's films no better than assuming none. In–Zn and In–Ga–Zn oxides read 0.45 to 0.75, and no oxide of Hf or Zr could be checked. Other temperatures are nearly unchecked, and the cold values can be much lower still, as Si₃N₄'s was at 100 K.", "at_300_k_w_per_m_k": 1.21, "along_x_y_and_z_at_300_k_w_per_m_k": [1.19, 1.21, 1.21], "by_temperature_w_per_m_k": {"100 K": 0.526, "150 K": 0.785, "200 K": 0.974, "250 K": 1.11, "300 K": 1.21, "400 K": 1.33, "500 K": 1.4, "600 K": 1.45}}, "dielectric_response": {"method": "Perturbation theory in r²SCAN+rVV10 by our DFT code, on a shifted 2×2×2 mesh, with the ions' part from the harmonic modes at Γ. One soft mode can dominate that part in a cell.", "known_error": "These weren't themselves checked against measurements. In 356 oxide cells both constants were a median 2% above those of a method in VASP, whose static constant erred by about 25% against measured oxides. That one was 1.6 to 1.8 times too high for five of nine films with much La or Zr, and only 0.4 to 0.6 of the four highest measured constants, those of Nb₂O₅, SrTa₂O₆, LaLuO₃ and a bismuth borate.", "electronic_dielectric_constant": 2.6, "static_dielectric_constant": 7.25, "mean_born_charges_e": {"Al": 2.74, "Mg": 2.04, "O": -1.73, "P": 3.49, "Si": 3.16}}, "run_times": ["r²SCAN+rVV10 relaxation, perturbation theory with a field and Allen–Feldman sums in our DFT code (96 atoms): 379 s on 16 vCPUs (AMD EPYC)."]}